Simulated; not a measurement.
{"formula": "BaSrMgSb2", "space_group": "Cmc2_1", "property": "spin–orbit splittings at the band edges", "method": {"name": "r²SCAN with spin–orbit coupling", "program": "dft", "known_error": "In our tests on 11 semiconductors with no atom heavier than tellurium, r²SCAN's split-off energies were typically 5% under the measured ones (in Carrier and Wei, arXiv:cond-mat/0403409), while its gaps are usually too narrow, and its spin splittings have had only one test against measurement (Sakano et al., arXiv:1205.3005)."}, "notes": ["The bands, and so the gap, were made self-consistent with spin–orbit coupling, with no atom moved.", "Coordinates of k are in the reciprocal axes of the conventional cell.", "The remaining notes are on the crystal's structure and ground state.", "Without spin–orbit coupling, a narrow gap in r²SCAN+rVV10 of a compound of Sb, Te, Hg or Tl can be too wide as well as too narrow.", "With spin–orbit coupling a gap in r²SCAN+rVV10 is usually too narrow, so it needn't be nearer the real one than the gap without."], "structure": {"cell": {"a": 4.859, "b": 18.619, "c": 7.819}, "sites": [["Ba", "4a", 0, 0.2013, 0], ["Sr", "4a", 0, 0.0248, 0.3027], ["Mg", "4a", 0, 0.4072, 0.1441], ["Sb", "4a", 0, 0.1652, 0.5544], ["Sb", "4a", 0, 0.4401, 0.5157]], "relaxed_in": "r²SCAN+rVV10", "starting_structure": "a calculated one, made by putting other elements into a structure from the Materials Project or the Crystallography Open Database and relaxing it with the learned potential PET-OMat"}, "values": {"r²SCAN_gap_without_the_coupling_eV": 0.86, "r²SCAN_gap_with_the_coupling_eV": 0.73, "valence_top_at": "near k = (0.02, 0.06, 0)", "conduction_bottom_at": "zone-boundary point k = (0, 1, 0)", "valence_split_off_energy_eV": 0.54, "valence_spin_splitting_meV": 30, "valence_spin_splitting_coefficient_α_eV_Å": 0.47, "conduction_spin_splitting_meV": 0, "conduction_spin_splitting_coefficient_α_eV_Å": 0.11}, "ground_state": {"method": "r²SCAN+rVV10", "program": "dft", "energy_above_hull_meV_per_atom": 0, "magnetic_order": "none"}, "notes_on_the_results": {"notes": ["Without the coupling, the valence edge at Γ has three levels within 210 meV. With it, the second pair of levels there lies 129 meV lower than the first, and the third 626 meV lower. That fits one threefold level which the crystal field has split, with a split-off energy of 541 meV, though the levels' orbitals weren't examined.", "Without the coupling, the conduction edge isn't a threefold level that lies clear of the other bands, so it gets no split-off energy.", "Spins at the valence edge: the band's two branches lie 30 meV apart. The edge lies 0.034 Å⁻¹ from Γ, where time reversal makes them meet, and 6.4 meV higher than the band there. Near Γ they part by 2αk, with a linear coefficient α of 0.47 eV Å along [1 0 0], 0.34 along [0 1 0], and next to nothing at right angles to both. The spins turn the opposite way to k as k goes round the point, in Dresselhaus's pattern. Their component along any one axis makes up at most 77% of their squared length, with each direction of k weighted by its splitting squared. But the spin–orbit field that splits the branches keeps less to one axis than the spins do, since they follow it more fully along some axes than along others. The field's share, which is the largest α² over the sum of α² along α's three principal axes, is 66%, and counts as the overall share. Rashba's pattern makes up 8% of the spins' squared length, with the same weights.", "Spins at the conduction edge: the band's two branches lie within 1 meV of each other. Near the zone-boundary point k = (0, 1, 0) they part by 2αk, with a linear coefficient α of 0.11 eV Å along [1 0 0] and next to nothing across it. The spins keep mostly to one axis, along [0 1 0]. Their component along it makes up 100% of their squared length, with each direction of k weighted by its splitting squared. Rashba's pattern makes up 55% of the spins' squared length, with the same weights."]}, "run_times": {"this_property": ["r²SCAN single point, 2 runs (10 atoms): 13 s (36 k-points) and 25 s (144 k-points) on 4 vCPUs (AMD EPYC).", "r²SCAN single point with band energies (10 atoms, 80 k-points, bands at 102 k-points): 17 s on 16 vCPUs (AMD EPYC).", "r²SCAN single point with band energies, 2 runs (10 atoms, 80 k-points): 25 s (bands at 7 k-points) and 30 s (bands at 23 k-points) on 4 vCPUs (AMD EPYC).", "r²SCAN+SOC single point with band energies (10 atoms, 48 k-points, with a search for the band edges over many further k-points): 52 s on 16 vCPUs (AMD EPYC).", "Together these used 25 vCPU-minutes."]}}